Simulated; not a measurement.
{"formula": "Er3Pd7P4", "space_group": "C2/m", "property": "Bader charges", "method": {"name": "r²SCAN, with Bader's analysis of the density", "program": "our DFT code", "known_error": "In our tests on ten compounds of lanthanides with 4f in the core, our DFT code's charge on the lanthanide was 0.03 to 0.08 e higher than VASP's, and no other element's differed by more."}, "notes": ["Sites are numbered by element in the order of the structure's list, and are given only where an element's atoms differ by 0.05 e or more.", "A Bader charge is not an oxidation state: in a salt it's usually smaller, and in an alloy it also counts how the atoms share the space.", "Our own script averages the atoms' charges, and gives any maximum of the density on a bond between two like atoms of a non-metal or metalloid to those atoms.", "Electrons between the atoms, as in an electride, count as an atom's unless the density has a maximum there.", "The remaining notes are on the crystal's structure and ground state.", "Er is calculated as trivalent, with its 4f electrons held in the core, so their moment and levels are left out. Its PAW file is pslibrary's, regenerated with an added f projector that was set by agreement with VASP."], "values": {"mean_charges_e": {"Er": 1.73, "Pd": -0.35, "P": -0.69}, "charges_of_unlike_sites_e": {"Pd1": -0.47, "Pd2": -0.36, "Pd3": -0.32, "Pd4": -0.3, "P1": -0.55, "P2": -0.84}, "mean_basin_volumes_Å3": {"Er": 14.5, "Pd": 16.8, "P": 16.8}}, "structure": {"cell": {"a": 15.222, "b": 3.962, "c": 9.322, "beta": 125.59}, "sites": [["Er", "2a", 0, 0, 0], ["Er", "4i", 0.3199, 0, 0.3242], ["Pd", "2c", 0, 0, 0.5], ["Pd", "4i", 0.1679, 0, 0.4206], ["Pd", "4i", 0.3044, 0, 0.9696], ["Pd", "4i", 0.4902, 0, 0.7149], ["P", "4i", 0.106, 0, 0.8193], ["P", "4i", 0.3416, 0, 0.7493]], "relaxed_in": "r²SCAN", "starting_structure": "a calculated one from the Materials Project"}, "ground_state": {"method": "r²SCAN", "program": "our DFT code", "energy_above_hull_meV_per_atom": 7, "magnetic_order_without_4f_moments": "none"}, "run_times": {"this_property": ["Our DFT code, r²SCAN single point with Bader charges (14 atoms, 432 k-points): 34 s on 16 vCPUs (AMD EPYC)."]}}